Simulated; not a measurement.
{"formula": "Bi", "space_group": "R-3m", "property": "relaxed structure and ground state", "method": {"name": "SCAN", "program": "VASP 6.6.1", "in_general": "The crystal is relaxed with density functional theory in VASP, a plane-wave PAW code, using SCAN, a meta-GGA functional, with spin. DFT starts from a learned potential's guess (PET-MAD or PET-OMat) where that lies near the starting structure, and from the starting structure too where the guess goes far. A few collinear magnetic orders are tried wherever a moment survives, and the relaxation keeps the starting symmetry unless such an order lowers it. All this is at 0 K, for perfectly ordered crystals, without zero-point energy, spin–orbit coupling, a Hubbard U or long-range dispersion forces. VASP gives the energies, forces and stresses, and our own optimiser moves the atoms and the cell, with the stress corrected for the finite cutoff."}, "values": {"volume_Å3_per_atom": 34.72, "density_g_per_cm3": 9.99, "formation_energy_eV_per_atom": 0.0, "band_gap_eV": 0.0, "magnetic_order": "none"}, "structure": {"cell": {"a": 4.55, "c": 11.621}, "sites": [["Bi", "6c", 0, 0, 0.2358]], "relaxed_in": "SCAN", "starting_structure": "a measured one from the Crystallography Open Database", "before_relaxation": {"space_group": "R-3m", "cell": {"a": 4.546, "c": 11.862}, "sites": [["Bi", "6c", 0, 0, 0.2339]]}}, "measured": ["Measured at 298 K: a = 4.546 Å and c = 11.862 Å (Schiferl and Barrett, Journal of Applied Crystallography, 1969; COD 9009658). The relaxed volume is 1.9% smaller. In the measured cell, the relaxed fractional coordinates put every atom within 0.03 Å of its measured place."], "notes_on_the_results": {"notes": ["Relaxed Bi: space group R-3m, 2 atoms in the primitive cell, 34.72 Å³ per atom, 9.99 g/cm³", "Neighbours: Bi has 6 Bi (3 at 3.08 and 3 at 3.47 Å) [octahedron, uneven bonds, angles 82 to 95°].", "Formation energy: 0.000 eV per atom, from rhombohedral Bi (space group R-3m).", "Magnetism: no moments survive from a start with parallel spins.", "Band gap (SCAN): none, as the valence and conduction bands overlap, by at least 0.23 eV. The density of states at the Fermi level, averaged over about 0.1 eV, is 0.07 per eV per atom."]}, "run_times": {"this_calculation": ["VASP, SCAN single point (2 atoms, 4×4×4 k-mesh, spin-polarised, light settings): 48 s on 4 vCPUs (AMD EPYC).", "The learned potential PET-OMat, finite-difference Hessian to precondition DFT's relaxation, 3 runs (2 atoms): 8 to 11 s each on 4 vCPUs (AMD EPYC), summing to 28 s.", "VASP, SCAN relaxation, 3 runs (2 atoms): from 1.9 min (5×5×5 k-mesh, 3 steps) to 4.5 min (7×7×7 k-mesh, 5 steps) on 4 vCPUs (AMD EPYC), summing to 9.4 min.", "VASP, SCAN single point with band energies (2 atoms, 7×7×7 k-mesh, bands at 860 k-points): 11 min on 4 vCPUs (AMD EPYC).", "Together these used 86 vCPU-minutes."]}}